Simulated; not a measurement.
{"formula": "UNiC2", "space_group": "P4/nmm", "property": "plasma frequency and Fermi velocity", "method": {"name": "r²SCAN", "program": "The DFT code and BoltzTraP2 26.3.1", "known_error": "In our tests on 28 metals, its plasma frequencies missed the measured ones by 13% in the median and were mostly too high, most of all in the magnets Fe and FeSn, at 1.7 and 2.6 times the measured."}, "notes": ["BoltzTraP2 interpolated the bands from 525 irreducible k-points. The sums over the Fermi surface are at 300 K, without spin–orbit coupling. The plasma frequency is Drude's, unscreened. All electrons are taken to have one mean free path λ, which isn't calculated. Correlations that make electrons heavier are left out.", "In reality an actinide's 5f bands are much changed by spin–orbit coupling and by correlation, which are left out, so these figures are only a rough guide wherever those bands reach the Fermi level.", "These are the figures of the magnetic order that is given, and can change much with that order.", "The remaining notes are on the crystal's structure and ground state.", "A partly filled 5f shell has several states in r²SCAN, and a calculation can end in one that is up to 0.1 eV per atom above the lowest, with another gap and another ranking of the magnetic orders. In our tests, r²SCAN's volumes for metals with moments on uranium ran from 4% too small to 7% too large. In our tests against measurement, r²SCAN bound uranium's carbides too weakly, by 0.05 to 0.3 eV per atom, and most where they have least carbon.", "DFT can miss strong correlation in the 5f bands of uranium, so the real states at the Fermi level may be quite different.", "r²SCAN can give a metal moments that are too large, or that the real one lacks, and can choose the wrong order."], "caution": "The crystal's structure or ground state is in some doubt; see the notes after the results.", "structure": {"origin_choice": 2, "cell": {"a": 3.495, "c": 7.361}, "sites": [["U", "2c", 0.25, 0.25, 0.3208], ["Ni", "2a", 0.75, 0.25, 0], ["C", "2c", 0.25, 0.25, 0.6398], ["C", "2c", 0.25, 0.25, 0.8364]], "relaxed_in": "r²SCAN", "starting_structure": "a calculated one from the Materials Project"}, "values": {"plasma_frequency_eV": 1.84, "rms_fermi_velocity_1e5_m_per_s": 2.47, "resistivity_times_mean_free_path_1e-16_ohm_m2": 41.3, "lowest_plasma_frequency_eV": 1.29, "highest_plasma_frequency_eV": 2.06, "resistivity_times_mean_free_path_along_best_axis_1e-16_ohm_m2": 33.4, "resistivity_times_mean_free_path_along_worst_axis_1e-16_ohm_m2": 77.8, "spin_polarisation_of_current_percent": -11}, "ground_state": {"method": "r²SCAN", "program": "dft", "energy_above_hull_meV_per_atom": 20, "magnetic_order": "ferromagnetic"}, "notes_on_the_results": {"notes": ["The plasma frequency is 2.06 eV in the ab plane and 1.29 along c, with a root mean square of 1.84.", "The resistivity times λ is 33.4 × 10⁻¹⁶ Ω m² in the ab plane and 77.8 along c, with a harmonic mean of 41.3.", "The mean plasma frequency is 1.23 eV for the majority spin and 1.37 eV for the minority spin, which add in squares. In these sums the two spins have 0.17 and 0.06 states per eV and atom, with root-mean-square velocities of 1.93 and 3.52 × 10⁵ m/s. With one relaxation time, the current's spin polarisation is 11%, in favour of the minority spin.", "The remaining notes are on the crystal's structure and ground state.", "The ground state's moments on uranium are the spins alone, without the orbital moments that spin–orbit coupling brings. The real moments on uranium, and their order, may be quite different, and in many such metals they vanish."]}, "run_times": {"this_property": ["r²SCAN single point with band energies, 5 runs (8 atoms, 968 k-points, spin-polarised): from 22 s (bands at 92 k-points) to 40 s (bands at 320 k-points) on 16 vCPUs (AMD EPYC), summing to 2.5 min.", "BoltzTraP2, band interpolation and Boltzmann transport, 3 runs (8 atoms, 11 bands): from 7 s (92 irreducible k-points) to 8 s (525 irreducible k-points) on 4 vCPUs (AMD EPYC), summing to 22 s.", "Together these used 42 vCPU-minutes."]}}